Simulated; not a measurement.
{"formula": "TaRhSi", "space_group": "Pnma", "property": "Seebeck coefficient against doping and temperature", "of": {"carriers": "holes"}, "method": {"name": "Boltzmann equation at a constant relaxation time, on r²SCAN's bands with spin–orbit coupling", "program": "The DFT code and BoltzTraP2 26.3.1", "known_error": "In our tests on six undoped semimetals at 300 K, it had the wrong sign in four, and missed the measured coefficients by 9 to 177 μV/K. In later tests with the DFT code on ScAs and WSi₂, whose bands overlap by over 1 eV, it had the right signs, and missed their small coefficients by up to 7 μV/K. Our only test on a doped crystal whose bands overlap by over 0.1 eV in r²SCAN was Cu₃SbSe₄, which is really a semiconductor, and there it missed measured coefficients by up to 340 μV/K."}, "notes": ["BoltzTraP2 interpolated the bands from 786 k-points that symmetry leaves distinct, and misses further points near the edges by about 2 meV.", "Each mass is that of one parabolic band with as many holes and the same conductivity or Seebeck coefficient. Those are of the holes alone, and count the undoped crystal's own among them.", "The values without an axis are for grains of all orientations side by side.", "While one sign of carrier conducts, the coefficient depends on how the relaxation time changes with energy, and not on its length. The second set of values has scattering in proportion to the density of states, which in doped crystals missed measurements by more, nearly always falling short, and sometimes had the wrong sign. Among undoped semimetals it had the measured sign in CoSi, NbP, NbAs, TaAs and ScAs, but on r²SCAN's bands not in Fe₂VAl.", "Doping only moves the Fermi level in the static crystal's bands, which is crude at 10²¹ per cm³. Phonon drag and polarons are left out, and whether the crystal can be so doped or so heated isn't calculated."], "caution": "Some of these results are doubtful; see the notes after them.", "structure": {"cell": {"a": 6.378, "b": 3.737, "c": 7.293}, "sites": [["Ta", "4c", 0.0254, 0.25, 0.1728], ["Rh", "4c", 0.1444, 0.25, 0.5639], ["Si", "4c", 0.268, 0.25, 0.8755]], "relaxed_in": "r²SCAN", "starting_structure": "a measured one from the Crystallography Open Database"}, "values": {"net_doping_per_cm3": [1e+18, 1e+19, 1e+20, 1e+21], "seebeck_coefficient_microvolt_per_K": {"300 K": [12, 12, 13, 11], "600 K": [8, 8, 9, 14], "900 K": [1, 1, 3, 12]}, "seebeck_coefficient_with_scattering_by_density_of_states_microvolt_per_K": {"300 K": [-11, -10, -8, 1], "600 K": [-19, -19, -18, -16], "900 K": [-19, -19, -19, -25]}, "seebeck_coefficient_by_axis_microvolt_per_K": {"a": {"300 K": [19, 19, 20, 16], "600 K": [18, 18, 19, 20], "900 K": [10, 11, 12, 18]}, "b": {"300 K": [9, 9, 11, 15], "600 K": [4, 4, 6, 16], "900 K": [-1, -1, 1, 14]}, "c": {"300 K": [10, 10, 9, -1], "600 K": [4, 4, 4, 1], "900 K": [-5, -5, -4, 1]}}, "conductivity_over_relaxation_time_1e18_per_ohm_m_s": {"300 K": [53, 53, 54, 61], "600 K": [55, 55, 55, 60], "900 K": [58, 58, 58, 60]}, "conductivity_over_relaxation_time_by_axis_1e18_per_ohm_m_s": {"a": {"300 K": [46, 46, 47, 57], "600 K": [48, 48, 49, 55], "900 K": [51, 51, 51, 54]}, "b": {"300 K": [68, 68, 69, 79], "600 K": [73, 73, 74, 79], "900 K": [79, 79, 79, 81]}, "c": {"300 K": [44, 44, 44, 46], "600 K": [43, 43, 44, 45], "900 K": [44, 44, 44, 44]}}, "undoped_seebeck_coefficient_microvolt_per_K": {"300 K": 12, "600 K": 8, "900 K": 1}, "undoped_seebeck_coefficient_with_scattering_by_density_of_states_microvolt_per_K": {"300 K": -11, "600 K": -19, "900 K": -19}, "undoped_seebeck_coefficient_by_axis_microvolt_per_K": {"a": {"300 K": 19, "600 K": 18, "900 K": 10}, "b": {"300 K": 9, "600 K": 4, "900 K": -1}, "c": {"300 K": 10, "600 K": 4, "900 K": -5}}, "undoped_conductivity_over_relaxation_time_1e18_per_ohm_m_s": {"300 K": 53, "600 K": 55, "900 K": 58}, "undoped_conductivity_over_relaxation_time_by_axis_1e18_per_ohm_m_s": {"a": {"300 K": 46, "600 K": 48, "900 K": 51}, "b": {"300 K": 68, "600 K": 73, "900 K": 79}, "c": {"300 K": 44, "600 K": 43, "900 K": 44}}, "undoped_carriers_of_each_sign_per_cm3": {"300 K": 5.3e+20, "600 K": 6.5e+20, "900 K": 8.6e+20}, "fermi_level_below_the_valence_band_top_eV": {"300 K": [0.24, 0.24, 0.25, 0.31], "600 K": [0.23, 0.23, 0.24, 0.31], "900 K": [0.22, 0.22, 0.23, 0.29]}, "conductivity_mass_in_electron_masses": {"300 K": [0.64, 0.64, 0.65, 0.8], "600 K": [0.77, 0.77, 0.79, 0.94], "900 K": [0.99, 0.99, 1.0, 1.2]}, "seebeck_mass_in_electron_masses": {"300 K": [1.9, 1.9, 1.9, 1.6], "600 K": [1.7, 1.7, 1.6, 1.5], "900 K": [1.6, 1.6, 1.6, 1.5]}, "highest_power_factor_over_relaxation_time_1e10_W_per_m_K2_s": {"300 K": 1.0, "600 K": 1.1, "900 K": 0.84}, "doping_at_that_power_factor_per_cm3": {"300 K": 4e+20, "600 K": 9e+20, "900 K": 1e+21}, "seebeck_coefficient_at_that_power_factor_microvolt_per_K": {"300 K": 13, "600 K": 14, "900 K": 12}, "overlap_of_these_bands_eV": 0.46}, "ground_state": {"method": "r²SCAN", "program": "dft", "energy_above_hull_meV_per_atom": 0, "magnetic_order": "none"}, "notes_on_the_results": {"notes": ["The undoped crystal's own electrons and holes change the coefficient by 10 μV/K or more up to 10²¹ per cm³ at 300 K, up to 10²¹ at 600 K and up to 10²¹ at 900 K, and the second set's often at heavier doping and lower temperature too. Those values hang on the overlap, and on giving electrons and holes the same relaxation time. HSE06 gives these bands no gap.", "The bands have an overlap of 0.46 eV, against an overlap of 0.50 eV without spin–orbit coupling. A narrow gap or an overlap can change much with the method, and these results with it.", "Within 0.3 eV of their top, the valence bands have maxima at Γ (one valley), at a point near k = (0.23, 0.14, 0.21) (8 valleys, 0.17 eV lower), at a point near k = (0, 0, 0.38) (2 valleys, 0.17 eV lower) and at a point near k = (0.32, 0, 0) (2 valleys, 0.27 eV lower). Here k is in the reciprocal axes of the conventional cell. Valleys with a barrier of under 15 meV between them count as one.", "If the real crystal has a gap, even HSE06 may leave it too narrow or closed, since the structure was relaxed without one, which can move the bonds that set it.", "The undoped values hang on the overlap, and the coefficient above all on the assumption that electrons and holes have the same relaxation time. At 300, 600 and 900 K the two sets disagree even in its sign, so the bands alone don't settle it.", "The highest power factor is sought among the dopings of 10¹⁷ to 10²¹ per cm³ that give the coefficient the carriers' own sign, and leave the Fermi level within 0.5 eV of the overlap. At 900 K it is still rising at one of those limits. At 300, 600 and 900 K its coefficient is under 100 μV/K in size, so the carriers' own conduction of heat would leave a poor thermoelectric."]}, "run_times": {"this_property": ["r²SCAN+SOC single point with band energies, 4 runs (12 atoms, 320 k-points): from 26 s (bands at 52 k-points) to 67 s (bands at 264 k-points) on 16 vCPUs (AMD EPYC), summing to 3.5 min.", "BoltzTraP2, band interpolation and Boltzmann transport (12 atoms, 12 bands, 786 irreducible k-points): 24 s on 4 vCPUs (Intel Xeon).", "BoltzTraP2, band interpolation and search for valleys (12 atoms, 12 bands, 786 irreducible k-points): 20 s on 4 vCPUs (Intel Xeon).", "Together these used 59 vCPU-minutes."]}}